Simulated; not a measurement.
{"formula": "Cu3NbS4", "space_group": "P-43m", "property": "the band gap in LAK, TASK, mTASK or HLE17, semilocal stand-ins for a hybrid", "method": {"name": "a meta-GGA made for gaps, starting from the crystal as relaxed in r²SCAN", "program": "VASP 6.6.1", "settings": {"functional": "HLE17"}, "run_in": "HLE17", "in_general": "Each meta-GGA is self-consistent on the ground state's structure and magnetic order, without spin–orbit coupling. Against measured gaps, our mean signed errors for s–p semiconductors and for insulators over 4.5 eV were: TASK +0.1 and −0.5 eV, mTASK +0.4 and +0.5, LAK −0.2 and −2.4, HLE17 −0.3 and −1.7, and r²SCAN −0.6 and −2.5. All were low for oxides with empty d shells, and TASK averaged −0.7 in oxides and fluorides. VASP gives the levels, and our own scripts find the band edges. Any check in GPAW calls Libxc through a wrapper of our own for LAK and HLE17, and makes some of its PAW files afresh.", "caveats": ["HLE17's authors scaled its exchange and correlation empirically, partly to match semiconductors' measured band gaps, and this crystal may have been among those used."]}, "values": {"band_gap_in_HLE17_in_eV": 1.86, "excess_of_the_least_direct_gap_over_the_band_gap_in_HLE17_in_eV": 0.31}, "structure": {"cell": {"a": 5.485}, "sites": [["Cu", "3c", 0, 0.5, 0.5], ["Nb", "1b", 0.5, 0.5, 0.5], ["S", "4e", 0.2568, 0.2568, 0.2568]], "relaxed_in": "r²SCAN", "starting_structure": "a measured one from the Crystallography Open Database"}, "notes_on_the_results": {"notes": ["Band gap in HLE17, by VASP, on the structure that r²SCAN gave: 1.86 eV, indirect, from R to X. The least direct gap is 2.17 eV, at a point near k = (0.5, 0.5, 0.33). Here k is in the reciprocal axes of the conventional cell.", "Band gap in r²SCAN itself, by our DFT code in the ground state: 1.83 eV, indirect, from R to X."]}, "run_times": {"this_calculation": ["VASP, HLE17 ground state and band-edge search (8 atoms, 54 k-points): 4.3 min on 16 vCPUs (AMD EPYC)."]}}